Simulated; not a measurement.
{"formula": "Sr6UO8", "space_group": "Fm-3m", "property": "magnetic ground state among collinear orders", "method": {"name": "r²SCAN+U (U = 1 eV on uranium)", "program": "dft", "known_error": "On oxides and halides of Ce and uranium we have tested it on only two measured magnets, which are too few to give its error."}, "notes": ["The moments are spins alone, and a site's is that within a sphere whose radius is about 0.4 of its atom's shortest bond.", "The values with spin–orbit coupling rest on a further run, with no atom moved and the spins started along c. All the others leave it out. A small change in an actinide's spin doesn't show that the coupling matters little.", "The moments on uranium are the spins alone, without the orbital moment, which opposes the spin and is usually as large or larger. The real moments on uranium, and their order, may be quite different, or they may vanish.", "In our tests on UO₂, CeO₂ and CeF₃, the gap in r²SCAN+U was about 1 to 3 eV too narrow (against the measured gaps in Chen and Kaltsoyannis, J. Phys. Chem. C 126, 11426, 2022; Lukens et al., Chemical Science, 2023; and Itoh et al., Journal of Luminescence, 2009).", "With spin–orbit coupling a gap in r²SCAN+U is usually too narrow, so it needn't be nearer the real one than the gap without."], "caution": "Some of these results are doubtful; see the notes after them.", "structure": {"cell": {"a": 10.291}, "sites": [["Sr", "24d", 0, 0.25, 0.25], ["U", "4a", 0, 0, 0], ["O", "8c", 0.25, 0.25, 0.25], ["O", "24e", 0.2199, 0, 0]], "relaxed_in": "r²SCAN+U (U = 1 eV on uranium)", "starting_structure": "a calculated one from the Alexandria database"}, "values": {"magnetic_order": "ferromagnetic", "kind_of_order_is_decided_in_this_method": false, "net_moment_μB_per_formula_unit": 2.0, "magnetisation_T": 0.086, "site_moments_μB": {"U": 1.63}, "with_spin_orbit": {"sizes_of_spin_moments_μB": {"U": 1.53}, "net_spin_moment_μB_per_formula_unit": 1.9}, "without_it_on_the_same_k_points": {"sizes_of_spin_moments_μB": {"U": 1.63}, "net_spin_moment_μB_per_formula_unit": 2.0}, "list_of_orders": [{"order": "spins opposed in none of the U–U pairs at 7.27 Å and all at 7.29 Å", "energy_meV_per_magnetic_atom": -0.4}, {"order": "spins opposed in 2/3 of the U–U pairs at 7.27 Å and 1/3 at 7.29 Å", "energy_meV_per_magnetic_atom": -0.2}, {"order": "parallel spins", "energy_meV_per_magnetic_atom": 0}, {"order": "spins opposed in 2/3 of the U–U pairs at 7.27 Å and 2/3 at 7.29 Å", "energy_meV_per_magnetic_atom": 0.2}]}, "ground_state": {"method": "r²SCAN+U", "program": "dft", "energy_above_hull_meV_per_atom": 42}, "notes_on_the_results": {"notes": ["By their coarse meshes of k-points, the list's energies can be several meV off.", "The magnetic order is undecided, since the lowest states are too close to rank with confidence. One of them has opposed spins and no net moment, and the values are for another. The spins lie 7.3 Å or more apart and hardly couple, so they would be paramagnetic at all but the lowest temperatures.", "No state is clearly lower than this one, of those found from five collinear starts. The list's distances and energies, per U, are from rougher runs with fewer k-points, on the structure relaxed from parallel spins. With the full k-points, and relaxed only where that promised a gain, the best other state lies 0.2 meV per U lower. That is so slight that parallel spins are shown by convention. The gap depends on the order: in r²SCAN+U and on the same k-points, another state, with opposed spins and no net moment, has a gap that is 0.08 eV wider. The list leaves out the state without moments, which lies at +514.", "An order of the f orbitals strains the crystal by up to 0.3%, which is averaged out in the structure that is given.", "The electrons with a U may settle in several states, and this is the lowest that a search found in this cell. The orbitals with a U have less symmetry than the starting structure, and the atoms were free to follow. A run that starts from free atoms' orbitals, with high parallel spins, ends instead in a metal. That lies 24 meV per atom above the lowest state that a search of the orbitals finds, with both on a starting guess that a learned potential had relaxed and DFT hadn't."]}}